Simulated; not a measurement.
{"formula": "CaCu2Zn10", "space_group": "Fmmm", "property": "relaxed structure and formation energy", "method": {"name": "r²SCAN", "program": "dft", "known_error": "On alloys and other crystals with few anions or none in our tests, it missed measured formation enthalpies by 0.05 eV per atom and volumes by 1.5% on average. Its competing phases and elements may have used any of our builds. Put on one zero, their energies agreed within 0.13 meV per atom in nine of ten, but about one magnetic run in fifty ended in another state."}, "notes": ["A learned potential took the relaxation's first steps, and DFT finished it. No distortion of lower symmetry was looked for, except any that an order of spins or orbitals brings, so the crystal may be unstable against one.", "The hull is built from a list of measured and predicted phases of these elements, in the same method. Most of those were relaxed by a learned potential and then loosely by DFT, which in a few left the potential's cell as it was.", "In our tests the cohesive energies of 22 transition metals missed by 0.4 eV per atom on average, and a compound carries its elements' errors in proportion.", "The states at the Fermi level are averaged over about 0.1 eV.", "A label such as Zn1 counts that element's sites, in the structure's order.", "The formation energy is relative to fcc Ca, fcc Cu and hcp Zn.", "Our list of phases has no other structure of this formula, so none was compared."], "values": {"formation_energy_eV_per_atom": -0.164, "energy_above_hull_meV_per_atom": 44, "cohesive_energy_eV_per_atom": 2.06, "band_gap_eV": 0.0, "states_at_fermi_level_per_eV_per_atom": 0.36, "unenhanced_sommerfeld_coefficient_mJ_per_K2_per_mol_of_atoms": 0.85, "density_g_per_cm3": 7.06, "volume_Å3_per_atom": 14.85, "magnetic_order": "none", "dimensions_of_bonding": 3, "is_polar": false, "nearest_neighbours_Å": {"Cu–Cu": 2.49, "Zn–Zn": 2.49, "Cu–Zn": 2.5, "Ca–Zn": 3.1}, "neighbours": {"Ca": "16 Zn (4 at 3.10, 8 at 3.16 and 4 at 3.36 Å) and 4 Cu at 3.35 Å", "Cu": "2 Cu at 2.49 Å, 8 Zn (4 at 2.50 and 4 at 2.63 Å) and 2 Ca at 3.35 Å [icosahedron]", "Zn1": "10 Zn (2 at 2.49, 4 at 2.58 and 4 at 2.74 Å) and 2 Ca at 3.36 Å [icosahedron]", "Zn2": "2 Cu at 2.50 Å, 8 Zn at 2.58 to 2.86 Å and 2 Ca at 3.16 Å [distorted icosahedron]", "Zn3": "11 Zn at 2.61 to 3.15 Å, 2 Cu at 2.63 Å and 1 Ca at 3.10 Å"}, "lowest_mixture_of_other_formulas": [{"formula": "CaCu2Zn9", "space_group": "I4_1/amd", "share_of_atoms": 0.79, "formation_energy_eV_per_atom": -0.216, "structure_is_from": "Alexandria"}, {"formula": "Ca4Zn51", "space_group": "R-3", "share_of_atoms": 0.152, "formation_energy_eV_per_atom": -0.196, "structure_is_from": "the Materials Project"}, {"formula": "Cu5Zn8", "space_group": "I-43m", "share_of_atoms": 0.058, "formation_energy_eV_per_atom": -0.126, "structure_is_from": "the Materials Project"}], "energy_above_that_mixture_meV_per_atom": 44}, "structure": {"cell": {"a": 4.974, "b": 12.454, "c": 12.466}, "sites": [["Ca", "4a", 0, 0, 0], ["Cu", "8e", 0.25, 0.25, 0], ["Zn", "8d", 0.25, 0, 0.25], ["Zn", "16m", 0, 0.1131, 0.3917], ["Zn", "16m", 0, 0.1795, 0.1723]], "relaxed_in": "r²SCAN", "before_relaxation": {"source": "a calculated one from the Alexandria database", "space_group": "Fmmm", "cell": {"a": 4.991, "b": 12.715, "c": 12.774}, "sites": [["Ca", "4a", 0, 0, 0], ["Cu", "8e", 0.25, 0.25, 0], ["Zn", "8d", 0.25, 0, 0.25], ["Zn", "16m", 0, 0.1117, 0.3934], ["Zn", "16m", 0, 0.1802, 0.1706]]}}, "notes_on_the_results": {"notes": ["No lower state came from starting with parallel spins."]}, "run_times": {"relaxation_and_ground_state": ["The learned potential PET-MAD, first guess at the structure, which DFT may not use (13 atoms): 17 s on 4 vCPUs (AMD EPYC).", "r²SCAN single point, 4 runs (13 atoms): from 12 s (45 k-points, spin-polarised) to 23 s (160 k-points, spin-polarised, light settings) on 4 vCPUs (AMD EPYC), summing to 72 s.", "r²SCAN single point (13 atoms, 500 k-points): 12 s on 16 vCPUs (AMD EPYC).", "r²SCAN relaxation, 2 runs (13 atoms): 17 s (180 k-points, 6 steps) and 19 s (500 k-points, 4 steps) on 16 vCPUs (AMD EPYC).", "r²SCAN single point with band energies (13 atoms, 256 k-points, bands at 224 k-points): 21 s on 16 vCPUs (AMD EPYC).", "Together these used 24 vCPU-minutes."]}}